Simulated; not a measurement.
{"formula": "K2LiTaO4", "space_group": "I-4", "property": "effective masses", "method": {"name": "r²SCAN without spin–orbit coupling or phonons, as the bare bands' conductivity masses, averaged over each edge's carriers at 300 K", "program": "The DFT code and BoltzTraP2 26.3.1", "known_error": "We have no test on bands as narrow as its holes', whose masses depend strongly on the functional, and whose real carriers often hop as small polarons, while in our tests the electrons' masses of 12 semiconductors were 8% off HSE06's."}, "notes": ["A carrier's mass is the harmonic mean over directions.", "The distance to the next band is the least at one k-point, among the states within 0.1 eV of the edge.", "Values are capped at 50 mₑ. A heavier mass is only rough, and the interpolation's noise can make it far too light.", "Coordinates of k are in the reciprocal axes of the conventional cell.", "The remaining notes are on the crystal's structure and ground state.", "In a wide-gap oxide of Ti, V, Nb, Ta, Mo or W, the gap in r²SCAN is typically 0 to 15% below the measured edge of absorption, by our tests."], "caution": "Some of these results are doubtful; see the notes after them.", "structure": {"cell": {"a": 5.805, "c": 7.73}, "sites": [["K", "2a", 0, 0, 0], ["K", "2c", 0, 0.5, 0.25], ["Li", "2b", 0, 0, 0.5], ["Ta", "2d", 0, 0.5, 0.75], ["O", "8g", 0.1386, 0.2728, 0.617]], "relaxed_in": "r²SCAN", "starting_structure": "a calculated one from the Alexandria database"}, "values": {"electron_mass_mₑ": 0.59, "electron_masses_by_direction_mₑ": {"in the ab plane": 0.57, "along c": 0.65}, "electron_density_of_states_mass_mₑ": 0.59, "effective_density_of_conduction_states_at_300_K_per_cm3": 1.1e+19, "conduction_bottom_at": "Γ", "distance_to_the_next_conduction_band_eV": 1.51, "hole_mass_mₑ": 13, "hole_masses_by_direction_mₑ": {"in the ab plane": 9.3, "along c": "over 50"}, "hole_density_of_states_mass_mₑ": 29, "effective_density_of_valence_states_at_300_K_per_cm3": 3.9e+21, "valence_top_at": "near k = (0.62, 0.37, 0)", "distance_to_the_next_valence_band_eV": 0.0}, "ground_state": {"method": "r²SCAN", "program": "dft", "energy_above_hull_meV_per_atom": 39, "magnetic_order": "none"}, "notes_on_the_results": {"notes": ["Holes, whose edge lies at a point near k = (0.62, 0.37, 0): 9.30 mₑ in the ab plane and 52 along c, with a harmonic mean of 12.8. Their density-of-states mass, with all bands and valleys, is 29.1 mₑ. At the edge's own wavevector, the next band lies 0.13 eV lower. Among the states within 0.1 eV of the edge, that vertical distance falls to zero.", "HSE06 puts the valence top at Γ, so the holes' masses may differ from these."]}, "run_times": {"this_property": ["r²SCAN single point with band energies, 3 runs (8 atoms, 4×4×4 k-mesh): from 9 s (bands at 1 k-point) to 25 s (bands at 215 k-points) on 4 vCPUs (Intel Xeon), summing to 45 s.", "r²SCAN single point with band energies, 3 runs (8 atoms, 4×4×4 k-mesh): from 8 s (bands at 291 k-points) to 16 s (bands at 320 k-points) on 16 vCPUs (Intel Xeon), summing to 37 s.", "BoltzTraP2, band interpolation and Boltzmann transport (8 atoms, 7 bands, 530 irreducible k-points): 11 s on 4 vCPUs (AMD EPYC).", "Together these used 14 vCPU-minutes."]}}